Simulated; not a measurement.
{"formula": "Tl3Sc2InTe6", "space_group": "C2/m", "property": "orbital make-up of the electronic states", "method": {"name": "r²SCAN+rVV10, with Löwdin's projections of the states", "program": "our DFT code", "known_error": "In our tests on 61 crystals, our DFT code and VASP agreed within 0.05 eV on a centre and 1 point on a share nine times in ten, but another choice of orbitals often changes a share by 10 to 60% of itself, and typically moves a centre by 0.1 eV, or by 0.3 for an early metal's d and 0.7 for a metal's p."}, "notes": ["Our DFT code projects the states on free atoms' orbitals, made orthogonal by Löwdin's method, and our own script averages over energy, so counts and shares are approximate.", "A shell's centre is the mean energy of the middle 80% of its filled states, over all its element's atoms, and its marks are the means around their 10% and 90% points. Its count includes its share of the bonds, so a formally empty shell has one too.", "Energies are from the Fermi level, and states are counted down to −17 eV. A shell may have gaps between its marks, so its centre is a mean and needn't be a level. Weight in a distant band can pull a mark far out, and the centre too.", "Densities of states are of both spins, and are converged to about 5%, except beside narrow peaks and in dips. Those at the Fermi level are averaged over about 0.1 eV, so beside a steep edge they take in its tail.", "The rest of the states lies in shells that aren't named, such as most elements' outer s, or in no orbital, as between the atoms. Most metals' empty p shells aren't projected on, so their neighbours' counts and shares take in part of that weight.", "The d shell of Sc is wide enough to take in part of the neighbours' states, so its weight in the filled states and at the Fermi level can be too high.", "These states are calculated without spin–orbit coupling, which would split In 5p, Te 5p and Tl 6p."], "values": {"filled_shells": {"Tl 6s": {"electrons_per_atom": 1.9, "centre_eV": -5.33, "lower_mark_eV": -6.8, "upper_mark_eV": -1.5}, "Tl 6p": {"electrons_per_atom": 1.1, "centre_eV": null, "lower_mark_eV": null, "upper_mark_eV": -1.7}, "Sc 3d": {"electrons_per_atom": 1.6, "centre_eV": -2.47, "lower_mark_eV": null, "upper_mark_eV": -1.2}, "In 5s": {"electrons_per_atom": 1.1, "centre_eV": -6.23, "lower_mark_eV": -11.2, "upper_mark_eV": -4.0}, "In 5p": {"electrons_per_atom": 1.7, "centre_eV": null, "lower_mark_eV": null, "upper_mark_eV": -2.1}, "Te 5s": {"electrons_per_atom": 1.7, "centre_eV": -11.18, "lower_mark_eV": -12.1, "upper_mark_eV": -8.9}, "Te 5p": {"electrons_per_atom": 4.5, "centre_eV": -2.58, "lower_mark_eV": -5.0, "upper_mark_eV": -1.1}}, "states_at_the_fermi_level_per_eV_per_atom": 0.16, "mean_states_per_eV_per_atom_in_ranges_from_the_fermi_level": {"−1.5 to 0 eV": 0.37, "−0.3 to 0 eV": 0.067, "0 to 0.3 eV": 0.29, "0 to 1.5 eV": 0.4}, "shares_at_the_fermi_level_percent": {"Sc 3d": 29, "Te 5p": 29, "In 5s": 22, "Tl 6p": 10, "Tl 6s": 4, "Te 5s": 1, "In 5p": 1, "the rest": 4}, "states_at_the_fermi_level_per_eV_per_atom_of_its_element": {"Tl 6s": 0.024, "Tl 6p": 0.062, "Sc 3d": 0.28, "In 5s": 0.43, "In 5p": 0.01, "Te 5s": 0.004, "Te 5p": 0.092}}, "structure": {"cell": {"a": 7.408, "b": 12.828, "c": 8.354, "beta": 107.15}, "sites": [["Tl", "2a", 0, 0, 0], ["Tl", "4g", 0, 0.3337, 0], ["Sc", "4h", 0, 0.1669, 0.5], ["In", "2d", 0, 0.5, 0.5], ["Te", "4i", 0.2309, 0, 0.7058], ["Te", "8j", 0.2374, 0.3313, 0.7061]], "relaxed_in": "r²SCAN+rVV10", "starting_structure": "a calculated one from the Alexandria database"}, "ground_state": {"method": "r²SCAN+rVV10", "program": "our DFT code", "energy_above_hull_meV_per_atom": 44, "magnetic_order": "none"}, "notes_on_the_results": {"notes": ["Part of Tl 6p lies far down, among the s bands, which pull its lower mark down to −11.4 eV, and can pull its centre too, which comes out at −4.59 eV, so neither is given as a value.", "Part of In 5p lies far down, among the s bands, which pull its lower mark down to −11.5 eV, and can pull its centre too, which comes out at −5.41 eV, so neither is given as a value.", "Part of Sc 3d lies far down, among the s bands, which pull its lower mark down to −7.1 eV, so that isn't given as a value.", "Within 1.5 eV of the Fermi level the density of states, per eV and atom and averaged over about 0.1 eV, is highest (1.48) at +1.30 eV. Unaveraged, it is under 0.002, as in a gap or a very light band, from about +0.66 to +1.16 eV."]}, "run_times": {"this_property": ["Our DFT code, r²SCAN+rVV10 single point with density of states (12 atoms, 180 k-points, 1,089-point k-mesh for the density of states): 1.8 min on 16 vCPUs (Intel Xeon)."]}}